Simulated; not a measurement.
{"property": "adsorption energy", "adsorbate": "SiH2Cl2", "adsorbate_name": "dichlorosilane", "adsorbate_formula": "H2Cl2Si", "surface": "bare rutile SnO₂(110)", "series": ["Adsorption of the chlorosilanes on bare rutile SnO₂(110), changing the number of Cl", "Adsorption of the disubstituted silanes, SiH2X2, on bare rutile SnO₂(110), changing the group X", "Adsorption of SiH2Cl2 on bare oxides, changing the oxide", "Adsorption of SiH2Cl2 on the bare (110) faces of rutile oxides, changing the metal", "Adsorption of SiH2Cl2 on rutile SnO₂(110), changing how the surface is ended"], "definition": "The energy of the slab with one adsorbate, less those of the relaxed clean slab and the free adsorbate, so that a negative one means binding. It has no zero-point, thermal or spin–orbit term.", "method": "Plane-wave PAW DFT, with a dipole correction and Gaussian smearing of 0.01 eV, extrapolated to none. r²SCAN+rVV10 relaxed the slabs at a cutoff of 570 eV with the Γ point. rev-vdW-DF2, RPBE-D3, HSE06-D3 and ωB97M-V are self-consistent single points on those structures, at 510 eV (570 for ωB97M-V). D3 is the dftd3 library's, with zero damping for RPBE and Becke–Johnson damping for HSE06. The free adsorbate is in a box, at Γ. The DFT code's cutoffs are the middle of a smooth edge, and its single points have its search for lower electronic states. The slab's runs have no spin, and that with the adsorbate was tested for a magnetic state.", "slab": "The slab was cut from the bulk crystal, with 4 trilayers, of which the lowest 2 are held. Its back is bare and relaxed. Its cell has 96 O and 48 Sn, and one adsorbate on one side, which is 0.78 per nm².", "search": "The learned potential PET-MAD with D3 proposed poses from 80 starts and 48 further moves, and a second search proposed other sites for a product. DFT took a few steps in 16 trials, and went on to relax 3. The search was for the whole molecule, and didn't look for its reactions, whose products may lie much lower. Starts were put in contact, so a barrier may lie between the gas and a structure here.", "known_errors": "Against 25 measured energies of small molecules on bare MgO, TiO₂ and ZnO, r²SCAN+rVV10 passed our check. It missed them by 0.12 eV on average (20% of their mean), always binding too strongly, and changes between like cases by 0.08 eV (23%). The other methods' errors in the energies were 9% in rev-vdW-DF2, 17% in RPBE-D3, 24% in HSE06-D3 and 19% in ωB97M-V. None of those adsorbates had Cl or Si, so this case counts as unchecked. In 76 adsorptions of molecules on silicon and, less often, its oxide and nitride, mostly weak ones, the mean differences from our values corrected to CCSD(T) were 8% (0.05 eV) for r²SCAN+rVV10, 10% for rev-vdW-DF2, 12% for ωB97M-V, 15% for RPBE-D3 and 17% for HSE06-D3. In 70 random cases, two searches that were at least as thorough as this one differed by over 0.05 eV in five (by up to 1.2 eV, or about 50%), and in a sixth only one of them found a minimum with the molecule whole. So a lower structure is missed in a few per cent or more. In 25 cases, 1.3 to 2 times the area moved the energy by 0.02 eV on average (1%), and 0.19 at most. In 27 cases on nine crystalline faces, a slab half as thick again moved it by 0.01 eV on average (1%) and 0.08 at most, but on rutile TiO₂(110) the thickness moved it by up to 0.3 eV (12%).", "notes": ["Binding on this face changes with the number of layers. On the bare slab, split water is bound about 0.1 eV (6%) more weakly than with five or six."], "doubts": ["Some of these results are doubtful; see the notes after them."], "adsorption_energy_eV": {"r²SCAN+rVV10": -1.15, "rev-vdW-DF2": -0.91, "RPBE-D3": -0.73, "HSE06-D3": -1.22, "ωB97M-V": -1.25}, "agreement": "The 5 functionals agree on the sign. They span 0.52 eV, or 45% of r²SCAN+rVV10's value.", "lower_product_from_another_start": {"about": "So in r²SCAN+rVV10 the whole adsorbate is at best metastable. The barrier to this wasn't calculated and may be high, and other products may lie lower.", "mesh": "This state may have a partly filled band, so it and the clean slab also had single points with a Γ-centred 3×3 mesh. Those raise its energy in r²SCAN+rVV10 by 0.89 eV (20% of the first value), and give the values here. A rise from filling a band belongs to this coverage, and would be smaller for a more dilute adsorbate.", "binding": "It is split into Cl2HSi (bonded to the surface's O) and H (bonded to the surface's O). Within the adsorbate 1 Si–H bond opened.", "energy_from_the_same_zero_eV": {"r²SCAN+rVV10": -3.48, "rev-vdW-DF2": -3.73, "RPBE-D3": -3.32, "HSE06-D3": null, "ωB97M-V": null}, "why_null": {"HSE06-D3": "It was run only on the first mesh, which is too coarse for this state.", "ωB97M-V": "This state may have a partly filled band, which a hybrid with full exchange at long range doesn't suit."}, "the_same_on_the_first_mesh_which_is_too_coarse_eV": {"r²SCAN+rVV10": -4.38, "rev-vdW-DF2": -4.62, "RPBE-D3": -4.21, "HSE06-D3": -4.35, "ωB97M-V": null}}, "log10_of_the_desorption_rate_per_s": {"about": "Only an estimate, which takes the binding energy for the barrier. Its prefactor of 1e16 per second is assumed, and could be off by two or three powers of ten. Each 0.1 eV of error in the energy is about another, and r²SCAN+rVV10 mostly binds too strongly, so the true rate is probably higher, and may lie outside the range. A reaction may come first.", "150 °C": {"r²SCAN+rVV10": 2, "range_over_the_functionals": [1, 7]}, "300 °C": {"r²SCAN+rVV10": 6, "range_over_the_functionals": [5, 10]}}, "in_r²SCAN+rVV10": {"geometry": {"about": "A bond here is a distance within 0.4 Å of the sum of two covalent radii, or 0.3 Å with H, and a partial one within about 0.7 Å.", "binding": "Its Cl is near enough to the surface's Sn for a long or partial bond.", "bonds_to_the_surface": {"adsorbate Cl (which had bonds to 1 Si) to surface Sn (which had bonds to 5 O)": {"ang": [2.83], "bond_index_ICOBI": [0.23]}}, "height_of_its_lowest_Cl_over_the_outermost_O_ang": 1.3, "its_most_changed_bonds_free_and_adsorbed_ang": {"Si–Cl": [[2.04, 2.078], [2.04, 2.078]], "Si–H": [[1.473, 1.46], [1.473, 1.47]]}, "largest_move_in_the_slab_but_for_H_ang": {"O": 0.09}, "shortest_distance_to_its_periodic_images_ang": 9.02}, "parts_of_the_energy_eV": {"straining_the_slab": 0.08, "straining_the_adsorbate": 0.06, "joining_the_two_in_those_shapes": -1.29}, "rVV10's_term_within_the_whole_eV": -0.4, "bader_charges_e": {"net_on_the_adsorbate's_atoms": 0.13, "at_its_closest_bonds_before_and_after": {"adsorbate Cl (which had bonds to 1 Si)": [-0.78, -0.73], "surface Sn (which had bonds to 5 O)": [2.53, 2.54]}}, "dipole_of_the_free_adsorbate_debye": 1.12, "shift_of_the_vacuum_level_on_adsorption_eV": -0.92, "vibrations": {"about": "Harmonic and unscaled. The slab is fixed. Modes against the surface are rough, and those under 100 cm⁻¹ aren't listed.", "free_per_cm": [2277, 2264, 956, 874, 713, 596, 584, 522, 186], "adsorbed_per_cm": [2356, 2285, 931, 809, 633, 588, 521, 486, 202, 143, 125, 107], "change_of_zero_point_energy_on_adsorption_eV": 0.02}, "other_relaxed_structures_on_the_first_mesh": [{"binding": "1 of its Cl is bonded to 1 Sn of the surface.", "closest_bonds": ["adsorbate Cl (which had bonds to 1 Si) to surface Sn (which had bonds to 5 O), 2.77 Å"], "energy_from_the_same_zero_eV": -0.89}], "structure": {"about": "In Å, from the slab's nearest atom, with z along the outward normal.", "cell_ang": [[11.709, 0.0, 0.0], [4.018, 10.997, 0.0], [0.0, 0.0, 34.0]], "adsorbate": ["Si -0.10 2.92 2.03", "H 0.70 1.78 1.59", "H -0.25 3.13 3.48", "Cl -2.05 2.79 1.31", "Cl 0.69 4.70 1.31"], "nearest_atoms_of_the_slab": ["O 0.00 0.00 0.00", "O 2.61 1.82 0.00", "Sn -1.93 2.73 -1.52", "Sn 0.70 4.57 -1.52", "Sn 1.31 0.89 -1.20", "O 0.11 2.62 -1.27", "O -3.96 2.83 -1.30", "O 1.31 6.52 -1.30", "O -2.53 0.77 -1.31", "O 2.75 4.46 -1.31", "O -1.33 4.68 -1.36", "O -3.83 5.46 0.00", "O -1.21 7.29 0.00"]}}, "orbital_levels_from_the_vacuum_eV": {"about": "A thin slab's edges differ from a thick crystal's, and may be those of either face. An empty level within 1.2 eV of the vacuum is left out.", "r²SCAN+rVV10": {"clean_slab_over_the_whole_zone": {"highest_filled": -7.83, "lowest_empty": -6.4}, "free_adsorbate": {"highest_filled": -8.08}, "with_the_adsorbate_on_the_mesh": {"highest_filled": -6.94, "lowest_empty": -5.45, "shares_of_those_on_the_adsorbate": [0.0, 0.01]}}, "HSE06": {"clean_slab_over_the_whole_zone": {"highest_filled": -8.64, "lowest_empty": -6.22}, "free_adsorbate": {"highest_filled": -8.72}, "with_the_adsorbate_on_the_mesh": {"highest_filled": -7.75, "lowest_empty": -5.26, "shares_of_those_on_the_adsorbate": [0.0, 0.01]}}}, "notes_on_the_results": {"doubts": ["In the product from another start the highest filled level lies on the slab, and in HSE06 is 1.9 eV above that of the clean one, when both are counted from the vacuum on the slab's far side. That is close to the clean one's gap on the relaxations' mesh (2.4 eV), given that a transfer of charge also shifts the bands. So electrons have probably gone into the slab's conduction band. That energy may then depend more than usual on the coverage and the functional, and a self-trapped state, which could be lower, wasn't searched for."]}, "runs_below": "They are those on the slab with its adsorbate, and any that ran out of memory. The references' had like inputs, and are left out with their warnings. The first steps were stopped after six on purpose, which the DFT code can call a failure.", "run_times": ["search for poses with the learned potential PET-MAD-S 1.6.0 and D3 (149 atoms): 1,440 s on 16 vCPUs (AMD EPYC).", "r²SCAN+rVV10 first steps from several poses in the DFT code, 5 runs (149 atoms): 302 to 623 s each on 8 vCPUs (AMD EPYC).", "r²SCAN+rVV10 relaxation, 2 runs (149 atoms): 253 to 278 s each on 8 vCPUs (AMD EPYC).", "relaxations with a learned potential, and not DFT (149 atoms): 16 s on one shared H100.", "r²SCAN+rVV10 forces at displaced structures, for vibrations, in the DFT code (149 atoms): 1,897 s on 8 vCPUs (Intel Xeon).", "run in the DFT code that needed more memory, 3 runs: 164 to 207 s each on 8 vCPUs (AMD EPYC).", "r²SCAN+rVV10 single point, 4 runs (149 atoms): 114 to 192 s each on 16 vCPUs (AMD EPYC).", "rev-vdW-DF2 and RPBE single points, 2 runs (149 atoms): 73 to 85 s each on 8 vCPUs (AMD EPYC).", "HSE06 single point, 2 runs (149 atoms): 16 to 20 s each on one H200.", "ωB97M-V single point, 2 runs (149 atoms): 28 to 30 s each on one H200.", "rev-vdW-DF2 single point (149 atoms): 196 s on 16 vCPUs (Intel Xeon).", "RPBE single point (149 atoms): 101 s on 16 vCPUs (AMD EPYC)."]}